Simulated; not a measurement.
{"formula": "KRa2Ni2F9", "space_group": "R3m", "property": "magnetic ground state among collinear orders", "method": {"name": "r²SCAN+U (U = 2.4 eV on Ni)", "program": "dft", "known_error": "On oxides and halides with a U in our tests, it told rightly whether a magnet has a net moment or is an antiferromagnet in 158 of 184, missed measured ordered moments by 0.3 μB on average, and gave an order to 10 of 11 that really have none."}, "notes": ["The moments are spins alone, and a site's is that within a sphere whose radius is about 0.4 of its atom's shortest bond.", "A label such as Ni1 counts that element's sites, in the structure's order.", "The values with spin–orbit coupling rest on a further run, with no atom moved and the spins started along c. All the others leave it out.", "Nearly all the compounds of Ra from which the hull is built are copies of like elements' compounds, so a missing competing phase is likelier than usual.", "In our tests on five chlorides and bromides, the gap in r²SCAN with a U was up to 1.5 eV too narrow. We have tested no fluoride, whose gap may be several eV too narrow."], "caution": "Some of these results are doubtful; see the notes after them.", "structure": {"cell": {"a": 5.825, "c": 21.244}, "sites": [["K", "3a", 0, 0, 0], ["Ra", "3a", 0, 0, 0.213], ["Ra", "3a", 0, 0, 0.4189], ["Ni", "3a", 0, 0, 0.6042], ["Ni", "3a", 0, 0, 0.8213], ["F", "9b", 0.1658, 0.8342, 0.3169], ["F", "9b", 0.1644, 0.8356, 0.5438], ["F", "9b", 0.1665, 0.8335, 0.7734]], "relaxed_in": "r²SCAN+U (U = 2.4 eV on Ni)", "starting_structure": "a guess, made by putting other elements into another crystal's structure, with its cell estimated from like compounds, by learned potentials and a fit to DFT's volumes"}, "values": {"magnetic_order": "ferrimagnetic", "kind_of_order_is_decided_in_this_method": true, "net_moment_μB_per_formula_unit": 0.0, "site_moments_μB": {"Ni1": 1.72, "Ni2": -1.72, "F1": 0.04, "F3": -0.04}, "with_spin_orbit": {"sizes_of_spin_moments_μB": {"Ni": 1.72}}, "without_it_on_the_same_k_points": {"sizes_of_spin_moments_μB": {"Ni": 1.72}}, "list_of_orders": [{"order": "spins opposed in all of the Ni1–Ni2 pairs at 4.17 Å and none at 4.61 Å", "energy_meV_per_magnetic_atom": -25}, {"order": "the ground state's order (spins opposed in all of the Ni1–Ni2 pairs at 4.17 Å and all at 4.61 Å)", "energy_meV_per_magnetic_atom": -25}, {"order": "spins opposed in 2/3 of the Ni1–Ni2 pairs at 4.17 Å and none at 4.61 Å", "energy_meV_per_magnetic_atom": -16.9}, {"order": "spins opposed in 2/3 of the Ni1–Ni2 pairs at 4.17 Å and all at 4.61 Å", "energy_meV_per_magnetic_atom": -16.8}, {"order": "parallel spins", "energy_meV_per_magnetic_atom": 0}]}, "ground_state": {"method": "r²SCAN+U", "program": "dft", "energy_above_hull_meV_per_atom": 12}, "notes_on_the_results": {"notes": ["By their coarse meshes of k-points, the list's energies can be several meV off.", "Its opposed Ni moments are equal, as in an antiferromagnet, and it counts as ferrimagnetic only because no symmetry relates their sites. Spins are opposed in all of the Ni1–Ni2 pairs at 4.17 Å and in all at 4.61 Å. The pairs that F bridges at over 140° are Ni–F–Ni at 4.17 Å (177°), all opposed.", "This is the lowest state found from nine collinear starts. The list's distances and energies, per Ni, are from rougher runs with fewer k-points, on the structure relaxed from parallel spins. With the full k-points, and relaxed only where that promised a gain, this state lies 25 meV per Ni below parallel spins. Relaxing this order promised next to no gain, so its structure is the one to which the parallel start relaxed. The list leaves out further states, from −8.7 up."]}}